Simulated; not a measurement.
{"formula": "Mg3ZnGa", "space_group": "P1", "property": "optical response and colour of a metal", "method": {"name": "r²SCAN", "program": "dft", "known_error": "In our tests on 21 metals, its reflectance near 633 nm missed the measured one by 4 percentage points in the median, but by 19 to 28 in copper, TiN and AuAl₂, and in an earlier test by 38 in VN."}, "notes": ["The spectrum is that of independent particles, without local fields or spin–orbit coupling. The free electrons' damping isn't calculated, but taken as 0.1 eV. The transitions between bands are smeared by 0.1 eV, and their lifetimes, which would smooth peaks and dips, are left out.", "A reflectance is a flat surface's at normal incidence, and the colour is that of its mirror reflection in daylight. They and ε are means over polarisations. The film is free-standing and has that mean ε, and the sunlight is AM1.5G. The sphere is far smaller than the wavelength, and a value for a range is a mean over photon energy.", "The lowest plasmon is taken as the first energy at which ε₁ rises through zero with an ε₂ under 2, or under 5 if that zero is sharp. The strongest peak of energy loss can lie far higher. Over 8 eV ε₁ often grazes zero, so the plasmon can be many eV wide, and another zero could have counted. Its energy hasn't been tested against measurement."], "structure": {"cell": {"a": 4.904, "b": 5.996, "c": 7.069, "alpha": 89.56, "beta": 110.65, "gamma": 96.13}, "sites": [["Mg", "1a", 0, 0, 0], ["Mg", "1a", 0.1293, 0.5237, 0.0571], ["Mg", "1a", 0.3684, 0.8362, 0.4251], ["Mg", "1a", 0.5057, 0.5784, 0.8059], ["Mg", "1a", 0.6311, 0.2276, 0.179], ["Mg", "1a", 0.8571, 0.2798, 0.63], ["Zn", "1a", 0.3986, 0.0868, 0.7756], ["Zn", "1a", 0.7429, 0.7177, 0.2321], ["Ga", "1a", 0.2454, 0.2963, 0.4122], ["Ga", "1a", 0.9611, 0.7679, 0.6399]], "relaxed_in": "r²SCAN", "starting_structure": "a calculated one from the Alexandria database"}, "values": {"unscreened_plasma_energy_of_free_electrons_eV": 5.37, "least_unscreened_plasma_energy_over_polarisations_eV": 4.36, "polarisation_of_plasmon_and_onset": "in the direction in which the crystal conducts best", "lowest_plasmon_eV": 12.19, "interband_onset_eV": null, "reflectance_percent": {"450 nm": 82, "550 nm": 80, "633 nm": 81, "650 nm": 81}, "permittivity_at_633_nm": {"ε1": -30, "ε2": 24}, "interband_ε2": {"0.5 eV": 161, "0.75 eV": 107, "1 eV": 78, "1.25 eV": 60, "1.5 eV": 48, "2 eV": 23, "3 eV": 7.8, "5 eV": 1.4}, "plasmonic_quality_−ε1/ε2_at_633_nm": 1.2, "colour_CIELAB": {"L*": 92, "a*": 1, "b*": -1, "C*": 1}, "sunlight_absorbed_by_an_opaque_piece_percent": 19, "daylight_through_a_10_nm_film_percent": 14, "width_of_hyperbolic_range_eV": 0.0, "absorption_of_a_small_sphere_in_water_um2_per_um3": {"400 to 700 nm": 6.9, "700 to 1350 nm": 1.8}, "mean_interband_ε2_from_800_to_2500_nm": 85}, "ground_state": {"method": "r²SCAN", "program": "dft", "energy_above_hull_meV_per_atom": 101, "magnetic_order": "none"}, "notes_on_the_results": {"notes": ["The free electrons' plasma energy is 5.37 eV (6.3 at 13° from b, 5.3 at 29° from a and 4.4 at 44° from c). The plasmon is given for light polarised in the direction in which the crystal conducts best. With the transitions between bands, the lowest plasmon lies at 12.19 eV, where that polarisation's ε₁ rises through zero and ε₂, with the free electrons' part, is 0.20.", "For light polarised in the direction in which the crystal conducts best, the ε₂ of the transitions between bands is already over 1 at 0.3 eV, the lowest energy that is looked at, so no onset is given. A clear window, in which it stays under 1 just above the plasmon, is looked for only where the plasmon lies under 5 eV.", "The absorption of a small sphere of it in water has no strong, clear peak between 0.5 and 5 eV, but rises to 120 μm² per μm³ by 5 eV. The sphere's plasmon needs ε₁ near −3.5 and a small ε₂."]}, "run_times": {"this_property": ["r²SCAN single point with independent-particle optics (10 atoms, 320 k-points, 160-point k-mesh for the optics, 114 bands, k·p interpolation between the k-points): 89 s on 16 vCPUs (Intel Xeon)."]}}